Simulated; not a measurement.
{"formula": "LaMg2Au2Sn2", "space_group": "R-3m", "property": "Mössbauer parameters", "of": {"nucleus": "119Sn"}, "method": {"name": "r²SCAN", "program": "dft", "known_error": "In our tests its isomer shifts missed 27 measured ones by 0.12 mm/s on average, and its splittings were typically a quarter off, and too large for tin(II)."}, "notes": ["The parameters are for atoms at rest. Velocities are for the γ ray of 23.87 keV. The splitting has the sign of eQVzz, for the excited level's tabulated quadrupole moment Q of −132 mb (Stone, IAEA, INDC(NDS)-0833, 2021).", "The isomer shift is against CaSnO₃ or SnO₂, from the density at the nucleus by a straight line that is fitted to the measured shifts of 27 sites. How well it ranks similar crystals hasn't been tested.", "Spin–orbit coupling is left out, which can move the gradients at and beside Au and Sn. In our tests it moved some heavy elements' by next to nothing, and Bi's in Bi₂Se₃ by over half."], "caution": "Some of these results are doubtful; see the notes after them.", "values": {"sites": {"Sn": {"isomer_shift_mm_per_s": 1.89, "quadrupole_splitting_mm_per_s": -0.03}}}, "structure": {"cell": {"a": 4.603, "c": 26.156}, "sites": [["La", "3a", 0, 0, 0], ["Mg", "6c", 0, 0, 0.1388], ["Au", "6c", 0, 0, 0.4424], ["Sn", "6c", 0, 0, 0.2597]], "relaxed_in": "r²SCAN", "starting_structure": "a calculated one from the Alexandria database"}, "ground_state": {"method": "r²SCAN", "program": "dft", "energy_above_hull_meV_per_atom": 51, "magnetic_order": "none"}, "notes_on_the_results": {"notes": ["At Sn, a coarser mesh of k-points changes the quadrupole splitting by 0.02 mm/s.", "So its gradient, in 10²¹ V/m², isn't given as a value: Vzz = +0.35 along c and η = 0.", "By Löwdin's projections, Sn's valence shell holds 1.53 s and 3.52 p electrons, of which the p orbital along the axis of Vzz holds 1.18 electrons, and the two across it 1.17 each on average. These counts move charge from anions to cations, so they compare only between sites with like neighbours, and to about 0.03 electron. In our tests an imbalance of under 0.2 electron followed the gradient poorly. In a few test crystals an s electron was worth about +3.6 mm/s of shift, and a p electron −0.4."]}, "run_times": {"this_property": ["r²SCAN single point with electric field gradients (7 atoms, 2,916 k-points): 11 s on 16 vCPUs (AMD EPYC).", "r²SCAN single point with electric field gradients (7 atoms, 1,372 k-points): 13 s on 4 vCPUs (AMD EPYC).", "r²SCAN single point (7 atoms, 578 k-points): 14 s on 4 vCPUs (AMD EPYC).", "Together these used 4.7 vCPU-minutes."]}}